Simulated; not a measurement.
{"formula": "Li3BN2", "space_group": "P4_2/mnm", "property": "Bader charges", "method": {"name": "r²SCAN, with Bader's analysis of the density", "program": "our DFT code", "known_error": "In our tests on over 100 crystals, our DFT code's and VASP's mean charges of an element differed by 0.01 e in the median, and by about 0.3 e at most, in perchlorates, where our DFT code's match a calculation with all the electrons."}, "notes": ["A Bader charge is not an oxidation state: in a salt it's usually smaller, and in an alloy it also counts how the atoms share the space.", "Our own script averages the atoms' charges, and gives any maximum of the density on a bond between two like atoms of a non-metal or metalloid to those atoms.", "The remaining notes are on the crystal's structure and ground state.", "The gap in r²SCAN is typically 20 to 30% too narrow, by our tests."], "structure": {"cell": {"a": 4.631, "c": 5.183}, "sites": [["Li", "2a", 0, 0, 0], ["Li", "4d", 0, 0.5, 0.25], ["B", "2b", 0, 0, 0.5], ["N", "4f", 0.2956, 0.2956, 0]], "relaxed_in": "r²SCAN", "starting_structure": "a measured one from the Crystallography Open Database"}, "values": {"mean_charges_e": {"Li": 0.88, "B": 2.11, "N": -2.38}, "mean_basin_volumes_Å3": {"Li": 3.2, "B": 3.1, "N": 21.4}}, "ground_state": {"method": "r²SCAN", "program": "our DFT code", "energy_above_hull_meV_per_atom": 0, "magnetic_order": "none"}, "run_times": {"this_property": ["Our DFT code, r²SCAN single point with Bader charges (12 atoms, 320 k-points): 7 s on 4 vCPUs (AMD EPYC)."]}}